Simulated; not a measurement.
{"formula": "GdFe4B", "space_group": "P6/mmm", "property": "Raman spectrum", "method": {"name": "harmonic modes at Γ, from force constants by displacements in r²SCAN", "program": "The DFT code, with our own scripts for the modes and their symmetries", "known_error": "In our tests on 8 metals, half of 23 measured Raman lines were met within 2.1%, but three were 13 to 15% off."}, "notes": ["Only a few kinds of bond are examined in naming a mode's motion, so it may also stretch others.", "The lines' areas aren't calculated.", "Scattering by magnons is left out.", "The k-points can move a metal's low modes far: in our tests a denser mesh raised one by half in one metal, and made a large imaginary one real in another.", "The remaining notes are on the crystal's structure and ground state.", "r²SCAN can give a metal moments that are too large, or that the real one lacks, and can choose the wrong order."], "caution": "Some of these results are doubtful; see the notes after them.", "values": {"lines_allowed_by_symmetry": 6, "strongest_line_cm-1": null, "strongest_line_percent_of_area": null, "strongest_line_efficiency_1e-9_per_cm_per_sr": null, "total_efficiency_1e-9_per_cm_per_sr": null, "lines": [{"frequency_cm-1": 165, "symmetry": "E1g", "kinetic_energy_and_motion": "Fe 100%"}, {"frequency_cm-1": 178, "symmetry": "E2g", "kinetic_energy_and_motion": "Fe 98%"}, {"frequency_cm-1": 216, "symmetry": "E2g", "kinetic_energy_and_motion": "Fe 98%"}, {"frequency_cm-1": 243, "symmetry": "A1g", "kinetic_energy_and_motion": "Fe 100%"}, {"frequency_cm-1": 262, "symmetry": "E1g", "kinetic_energy_and_motion": "Fe 100%"}, {"frequency_cm-1": 489, "symmetry": "E2g", "kinetic_energy_and_motion": "B 95%; stretches Fe–B"}], "optical_modes_by_where_symmetry_allows_them": {"Raman": "A1g + 2E1g + 3E2g", "infrared": "4A2u + 5E1u", "neither Raman nor infrared": "3B1g + B1u + B2g + B2u + E2u"}}, "structure": {"cell": {"a": 5.093, "c": 7.072}, "sites": [["Gd", "1a", 0, 0, 0], ["Gd", "1b", 0, 0, 0.5], ["Fe", "2c", "1/3", "2/3", 0], ["Fe", "6i", 0.5, 0, 0.2851], ["B", "2d", "1/3", "2/3", 0.5]], "relaxed_in": "r²SCAN", "starting_structure": "a calculated one from the Materials Project"}, "ground_state": {"method": "r²SCAN", "program": "dft", "energy_above_hull_meV_per_atom": 0, "magnetic_order": "ferrimagnetic"}, "notes_on_the_results": {"notes": ["In r²SCAN the crystal has no gap, so any laser would be in resonance.", "A separate calculation of its harmonic spectrum, by frozen waves, found no imaginary mode at its own wavevectors."]}, "run_times": {"this_property": ["r²SCAN finite-difference Γ-point phonons with their ground state (12 atoms, 700 k-points, spin-polarised): 18 min on 16 vCPUs (Intel Xeon)."]}}